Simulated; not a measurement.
{"formula": "CuAuSe2S2", "space_group": "P2_1/m", "property": "spin–orbit splittings at the band edges", "method": {"name": "r²SCAN with spin–orbit coupling", "program": "dft", "known_error": "In our tests on 11 semiconductors with no atom heavier than tellurium, r²SCAN's split-off energies were typically 5% under the measured ones (in Carrier and Wei, arXiv:cond-mat/0403409), while its gaps are usually too narrow, and its spin splittings have had only one test against measurement (Sakano et al., arXiv:1205.3005)."}, "notes": ["The bands, and so the gap, were made self-consistent with spin–orbit coupling, with no atom moved.", "The crystal has an inversion, which with time reversal keeps every level twofold, so no band's spins are split.", "Coordinates of k are in the reciprocal axes of the conventional cell.", "The remaining notes are on the crystal's structure and ground state.", "r²SCAN puts Cu's and Ag's filled d levels too high, so such a compound's gap is typically 0.6 to 1.1 eV too narrow, and can close."], "structure": {"cell": {"a": 4.376, "b": 7.243, "c": 7.947, "beta": 92.81}, "sites": [["Cu", "2e", 0.4926, 0.25, 0.34], ["Au", "2a", 0, 0, 0], ["Se", "4f", 0.1118, 0.5031, 0.3101], ["S", "2e", 0.5849, 0.25, 0.6278], ["S", "2e", 0.6802, 0.25, 0.0744]], "relaxed_in": "r²SCAN", "starting_structure": "a calculated one from the Open Quantum Materials Database"}, "values": {"r²SCAN_gap_without_the_coupling_eV": 0.21, "r²SCAN_gap_with_the_coupling_eV": 0.23, "valence_top_at": "near k = (0.5, 0, −0.42)", "conduction_bottom_at": "near k = (0, 0.08, 0)", "valence_spin_splitting_meV": 0, "valence_spin_splitting_coefficient_α_eV_Å": 0, "conduction_spin_splitting_meV": 0, "conduction_spin_splitting_coefficient_α_eV_Å": 0}, "ground_state": {"method": "r²SCAN", "program": "dft", "energy_above_hull_meV_per_atom": 42, "magnetic_order": "none"}, "notes_on_the_results": {"notes": ["Without the coupling, neither edge is a threefold level that lies clear of the other bands, so no split-off energy is given."]}, "run_times": {"this_property": ["r²SCAN+SOC single point with band energies (12 atoms, 60 k-points, with a search for the band edges over many further k-points): 21 s on 16 vCPUs (AMD EPYC)."]}}